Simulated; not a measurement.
{"formula": "Ba2AuSn2", "space_group": "C2/m", "property": "orbital make-up of the electronic states", "method": {"name": "r²SCAN, with Löwdin's projections of the states", "program": "our DFT code", "known_error": "In our tests on 61 crystals, our DFT code and VASP agreed within 0.05 eV on a centre and 1 point on a share nine times in ten, but another choice of orbitals often changes a share by 10 to 60% of itself, and typically moves a centre by 0.1 eV, or by 0.3 for an early metal's d and 0.7 for a metal's p."}, "notes": ["Our DFT code projects the states on free atoms' orbitals, made orthogonal by Löwdin's method, and our own script averages over energy, so counts and shares are approximate.", "A shell's centre is the mean energy of the middle 80% of its filled states, over all its element's atoms, and its marks are the means around their 10% and 90% points. Its count includes its share of the bonds, so a formally empty shell has one too.", "Energies are from the Fermi level, and states are counted down to −12 eV, or −17 for Ba 5p, Sn 5s and Sn 5p. A shell may have gaps between its marks, so its centre is a mean and needn't be a level. Weight in a distant band can pull a mark far out, and the centre too.", "Densities of states are of both spins, and are converged to about 5%, except beside narrow peaks and in dips. Those at the Fermi level are averaged over about 0.1 eV, so beside a steep edge they take in its tail.", "The rest of the states lies in shells that aren't named, such as most elements' outer s, or in no orbital, as between the atoms. Most metals' empty p shells aren't projected on, so their neighbours' counts and shares take in part of that weight.", "The empty d shell of Ba is projected on for the shares, and not for the counts.", "The d shell of Ba is wide enough to take in part of the neighbours' states, so its weight at the Fermi level can be too high.", "These states are calculated without spin–orbit coupling, which would split Au 5d, Ba 5p and Sn 5p."], "structure": {"cell": {"a": 12.775, "b": 4.86, "c": 12.581, "beta": 116.87}, "sites": [["Ba", "4i", 0.0985, 0, 0.3952], ["Ba", "4i", 0.2898, 0, 0.8513], ["Au", "4i", 0.44, 0, 0.1898], ["Sn", "4i", 0.0454, 0, 0.9161], ["Sn", "4i", 0.388, 0, 0.3876]], "relaxed_in": "r²SCAN", "starting_structure": "a calculated one from the Alexandria database"}, "values": {"filled_shells": {"Ba 5p": {"electrons_per_atom": 6.0, "centre_eV": -13.82, "lower_mark_eV": -14.0, "upper_mark_eV": -13.6}, "Au 5d": {"electrons_per_atom": 9.7, "centre_eV": -4.36, "lower_mark_eV": -4.9, "upper_mark_eV": -3.8}, "Sn 5s": {"electrons_per_atom": 1.6, "centre_eV": -6.93, "lower_mark_eV": -8.4, "upper_mark_eV": -3.1}, "Sn 5p": {"electrons_per_atom": 3.6, "centre_eV": -1.65, "lower_mark_eV": -5.4, "upper_mark_eV": -0.3}}, "states_at_the_fermi_level_per_eV_per_atom": 0.65, "mean_states_per_eV_per_atom_in_ranges_from_the_fermi_level": {"−1.5 to 0 eV": 0.74, "−0.3 to 0 eV": 0.66, "0 to 0.3 eV": 0.41, "0 to 1.5 eV": 0.53}, "shares_at_the_fermi_level_percent": {"Sn 5p": 54, "Ba 5d": 34, "Au 5d": 4, "Sn 5s": 1, "the rest": 7}, "states_at_the_fermi_level_per_eV_per_atom_of_its_element": {"Ba 5d": 0.55, "Au 5d": 0.12, "Sn 5s": 0.012, "Sn 5p": 0.89}}, "ground_state": {"method": "r²SCAN", "program": "our DFT code", "energy_above_hull_meV_per_atom": 36, "magnetic_order": "none"}, "notes_on_the_results": {"notes": ["Within 1.5 eV of the Fermi level the density of states, per eV and atom and averaged over about 0.1 eV, is highest (1.13) at +1.15 eV. It stays above half of that from +0.83 to +1.38 eV. Within 1.5 eV of the Fermi level it is lowest (0.15) at +0.50 eV."]}, "run_times": {"this_property": ["Our DFT code, r²SCAN single point with density of states, 2 runs (10 atoms, 8×8×8 k-mesh, 15×15×15 k-mesh for the density of states): 2.4 to 3.4 min each on 16 vCPUs (AMD EPYC).", "Of these, the runs added for the analysis of the shells (methods run: r²SCAN) used 54 vCPU-minutes.", "Of these, the runs added for the analysis of the Fermi level (methods run: r²SCAN) used 38 vCPU-minutes.", "A calculation may also rest on runs that weren't added for it."]}}